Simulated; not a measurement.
{"property": "formation energy and charge levels of a defect in a 2D semiconductor or insulator", "host": "monolayer WS₂ (2H) under 2% biaxial compression", "formula": "WS2", "defect": "vanadium (V) on a site of W", "symbol": "V_W", "series": ["Atoms on a site of W, in monolayer WS₂ under 2% biaxial compression, with what is put in changing", "V_W in monolayer WS₂, with the biaxial strain changing"], "method": "Plane-wave PAW DFT in our DFT code, on a free-standing monolayer that repeats only in its plane, with no symmetry and no vibrations. r²SCAN+rVV10 made 64 rough relaxations in a cell of 48 sites at one k-point, from different sites, remade bonds, random moves and net spins, and from the lowest neutral shapes among 120 relaxations in the learned potential PET-MAD and in another. r²SCAN+rVV10 relaxed the lowest few at each charge in the main cell of 108 sites at Γ, and HSE06, which has no dispersion here, relaxed the lowest few of those, and each charge's shape at the next. r²SCAN+rVV10 also tried HSE06's lowest. rev-vdW-DF2 relaxed only r²SCAN+rVV10's lowest, or failing that HSE06's. Each of these three functionals has its own lattice, which is strained and held. Forces were brought under 0.025 eV/Å. The charges from −2 to +2 were tried. The screened hybrid is a single point on HSE06's structure. It is r²SCAN with a share of exact exchange that follows the sheet's calculated screening, from 7% at short range to 100% at long range. Spin–orbit coupling is only in the values that name it, which are single points with any moment along the normal. Each listed charge's lowest state in the main cell was tested by our DFT code's search for lower electronic states. A charged cell is corrected to a lone defect by our own form of the dielectric-slab correction (after Komsa and others, Phys. Rev. X 4, 031044), with r²SCAN+rVV10's static polarisabilities and the far atoms' potentials.", "lab_check_and_known_error": "This kind missed its lab check for levels, sites and ionisation energies, and passed it for the type of doping. The levels were measured by tunnelling in Mo and W dichalcogenides on substrates, while these sheets are free, and are themselves uncertain by 0.1 to 0.35 eV. With spin–orbit shifts added, HSE06's one-electron levels missed 21 measured depths by 0.30 eV on average (14% of the gap, against a mark of 10%), mostly by being shallower, and ordered 87% of clearly different pairs rightly. Its charge transition levels missed 12 by 0.29 eV (15%), the screened hybrid's by 0.27 (14%), and both ordered only 55% rightly. HSE06 had the measured type of doping in 24 of 26 cases, and the site, shape or spin in 10 of 14, some of them measured on thicker crystals, and two hosts' ionisation energies missed by 3% on average. Before doubtful measurements were set aside those were 25 of 29, 10 of 15 and, for three hosts, 6%. No formation energy was checked against a measurement. In r²SCAN+rVV10, and mostly in Mo and W dichalcogenides, a cell about twice as large moved formation energies and levels by 0.02 eV on average (under 1% of the mean energy or gap), though a shallow carrier's can move by 0.2. In that functional VASP repeated 49 formation energies to 0.02 eV on average (0.7% of their mean size), and 99 levels to under 0.01 eV (0.3% of the gap). In 59 cases from across this kind, a search with three times the starts found an HSE06 state that was over 0.1 eV lower (4% of a typical gap) at 10 of 195 charges, by up to 0.85 eV, though at none in a Mo or W dichalcogenide.", "definitions": "A defect counts as named while its guests stay near their sites and no other atom leaves its own by most of a bond. Other defects of the same atoms, such as swaps, weren't searched in full. Charge transition levels are thermodynamic, between the lowest shapes and spins found at each charge, and include the weakly screened energy of charging a sheet in vacuum. Of the band gaps, only the screened hybrid's and G₀W₀'s have that energy too, so a level just beyond another method's edge (a negative depth) can be inside a free sheet's gap. The screened hybrid's depths can be a few tenths of an eV too large, as its gap is mostly wider than G₀W₀'s and lacks spin–orbit coupling. A substrate or a dielectric would narrow the gap, and make donors and acceptors shallower. A carrier spreads over the cell if its mean weight on the outer half of the atoms is over 60% of that on all. A charge that is only such a carrier isn't counted, and a method that doesn't hold a charge has no value for its levels. A defect that is positive at mid-gap acts as a donor, and one that is negative as an acceptor, while a neutral one may still be a deep trap. There two charges are given where a level lies within 0.1 eV, and a neutral defect's spread carrier counts as given up. The screening length is 2π times the in-plane polarisability. One-electron levels are Kohn–Sham eigenvalues above that method's valence band, aligned by the far atoms with no charge correction. They're among the ten bands on either side of the last filled one, less those that spread over the cell. Without spin or spin–orbit coupling each holds two electrons. HSE06's solid reservoirs have r²SCAN+rVV10's cells, which are scaled to its own minimum unless they hold layers, chains or molecules. In a limit that is rich in one of the host's elements, the monolayer sets the other's, and no further compound is considered. A method in which the monolayer is unstable against its elements has no such limits. Heights count from the bent sheet, and nearest atoms are in Å from the defect's middle, with z along the normal. Moments are Hirshfeld's. A small v is a vacancy.", "notes": ["HSE06 suits metals poorly, so its formation energies that rest on metallic vanadium are less sure, though the levels don't rest on that. In HSE06, r²SCAN+rVV10 and rev-vdW-DF2 that metal has a cohesion of about 3.5, 4.9 and 5.6 eV an atom.", "At the charge +2, HSE06 didn't hold a further hole at the defect.", "At the charge -2, r²SCAN+rVV10 didn't hold a further electron at the defect.", "In the screened hybrid the charge +1 is stable over less than 0.15 eV, which is within the method's error."], "host_values": {"lattice_constants_Å": {"HSE06": [3.096], "r²SCAN+rVV10": [3.107], "rev-vdW-DF2": [3.11]}, "bonds_in_HSE06_Å": {"W–S": [2.39]}, "band_gap_eV": {"HSE06": 2.55, "screened hybrid": 3.12, "r²SCAN+rVV10": 2.11, "rev-vdW-DF2": 1.87, "r²SCAN+rVV10 with spin–orbit coupling": 1.76}, "valence_band_from_the_vacuum_eV": {"HSE06": -6.03, "screened hybrid": -6.36, "r²SCAN+rVV10": -5.87, "rev-vdW-DF2": -5.84, "r²SCAN+rVV10 with spin–orbit coupling": -5.65}, "static_screening_length_in_r²SCAN+rVV10_Å": 36.9, "formation_energy_eV_per_formula_unit": {"HSE06": -2.7, "r²SCAN+rVV10": -2.5, "rev-vdW-DF2": -2.45}}, "formation_energy_when_neutral_eV": {"from non-magnetic bcc V and bcc W": {"HSE06": 0.06, "r²SCAN+rVV10": -0.04, "rev-vdW-DF2": 0.01}, "on the two limits": "They are lower bounds, since a guest's own compounds with the host's elements may form first, which can raise them by several eV.", "W-rich, with V from non-magnetic bcc V": {"HSE06": 0.06, "r²SCAN+rVV10": -0.04, "rev-vdW-DF2": 0.01}, "S-rich, with V from non-magnetic bcc V": {"HSE06": -2.64, "r²SCAN+rVV10": -2.54, "rev-vdW-DF2": -2.44}}, "charge_with_the_Fermi_level_at_mid_gap": {"HSE06": "-1", "screened hybrid": "-1", "r²SCAN+rVV10": "-1", "rev-vdW-DF2": "-1"}, "charges_stable_within_the_gap": {"HSE06": [0, -1], "screened hybrid": [1, 0, -1]}, "charge_transition_levels": [{"transition": "(+1/0)", "caution": "Some of these results are doubtful; see the notes after them.", "from_the_vacuum_eV": {"HSE06": -6.25, "screened hybrid": -6.26}, "above_the_valence_band_eV": {"HSE06": -0.22, "screened hybrid": 0.09}, "below_the_conduction_band_eV": {"HSE06": 2.77, "screened hybrid": 3.03}, "notes_on_the_results": {"caution": ["The defect overlaps its images, so this value depends on the cell's size."]}}, {"transition": "(0/-1)", "caution": "Some of these results are doubtful; see the notes after them.", "from_the_vacuum_eV": {"HSE06": -5.37, "screened hybrid": -5.38, "r²SCAN+rVV10": -5.31, "rev-vdW-DF2": -5.33, "r²SCAN+rVV10 with spin–orbit coupling": -5.18}, "above_the_valence_band_eV": {"HSE06": 0.67, "screened hybrid": 0.98, "r²SCAN+rVV10": 0.55, "rev-vdW-DF2": 0.52, "r²SCAN+rVV10 with spin–orbit coupling": 0.47}, "below_the_conduction_band_eV": {"HSE06": 1.88, "screened hybrid": 2.14, "r²SCAN+rVV10": 1.56, "rev-vdW-DF2": 1.36, "r²SCAN+rVV10 with spin–orbit coupling": 1.29}, "notes_on_the_results": {"caution": ["In r²SCAN+rVV10 with spin–orbit coupling a carrier spreads over the cell, unlike in HSE06."]}}], "agreement_of_the_methods": "HSE06, r²SCAN+rVV10 and rev-vdW-DF2 all put the formation energy from the elements within 0.15 eV of zero. HSE06, screened hybrid, r²SCAN+rVV10 and rev-vdW-DF2 agree on its charge at mid-gap. From the vacuum, the 2 functionals' (+1/0) levels span 0.01 eV, or 0% of HSE06's gap. From the vacuum, the 4 functionals' (0/-1) levels span 0.07 eV, or 3% of HSE06's gap.", "states": [{"charge": 1, "method": "HSE06", "net_spin_μB": 2, "structure": "One V lies 0.05 Å sideways from a site of W, with 6 S at 2.33 (×4) and 2.36 (×2) Å and 6 W at 3.05 (×2), 3.12 (×2) and 3.17 (×2) Å.", "largest_moments_μB": ["V 0.84", "W 0.14", "W 0.14", "W 0.13", "W 0.13"], "Bader_charges_e": ["V +1.44"], "one_electron_levels_in_the_gap_eV": {"HSE06": ["2.05: up, empty, 37% on W, 33% on V, 29% on S", "2.31: up, empty, 38% on S, 31% on V, 31% on W", "2.47: up, empty, 44% on S, 39% on W, 17% on V", "0.34: down, empty, 59% on W, 31% on S, 10% on V", "0.44: down, empty, 48% on W, 37% on S, 15% on V"]}, "charge_correction_eV": 0.77, "nearest_atoms": ["V 0.00 0.00 0.00", "S -0.04 1.74 1.54", "S -0.04 1.74 -1.54", "S 1.49 -0.91 1.54", "S 1.49 -0.91 -1.54", "S -1.57 -0.90 1.52", "S -1.57 -0.90 -1.52", "W 3.05 -0.01 0.00", "W 1.51 2.65 0.00", "W -1.58 2.69 0.00", "W 1.54 -2.71 0.00", "W -3.17 -0.04 0.00", "W -1.62 -2.72 0.00"]}, {"charge": 0, "method": "HSE06", "net_spin_μB": 1, "structure": "One V lies 0.05 Å sideways from a site of W, with 6 S at 2.30 (×2) and 2.35 (×4) Å and 6 W at 3.04 (×2), 3.10 (×2) and 3.16 (×2) Å.", "largest_moments_μB": ["V 0.44", "W 0.16", "W 0.16"], "Bader_charges_e": ["V +1.43"], "one_electron_levels_in_the_gap_eV": {"HSE06": ["2.36: up, empty, 35% on W, 34% on S, 31% on V", "0.54: down, empty, 51% on W, 35% on S, 14% on V"], "r²SCAN+rVV10 with spin–orbit coupling": []}, "nearest_atoms": ["V 0.00 0.00 0.00", "S 1.47 -0.85 1.56", "S 1.47 -0.85 -1.56", "S -0.05 1.77 1.54", "S -0.05 1.77 -1.53", "S -1.56 -0.85 1.53", "S -1.56 -0.85 -1.54", "W 1.49 -2.65 0.00", "W 3.04 0.03 0.00", "W 1.51 2.70 0.00", "W -1.59 -2.66 0.00", "W -3.16 0.00 0.00", "W -1.58 2.74 0.00"]}, {"charge": -1, "method": "HSE06", "net_spin_μB": 0, "structure": "One V lies on a site of W, with 6 S at 2.32 Å and 6 W at 3.09 Å.", "Bader_charges_e": ["V +1.42"], "one_electron_levels_in_the_gap_eV": {"HSE06": ["0.16 (×2): filled, 62% on W, 30% on S, 8% on V"], "r²SCAN+rVV10 with spin–orbit coupling": []}, "charge_correction_eV": 0.83, "nearest_atoms": ["V 0.00 0.00 0.00", "S -1.50 -0.87 -1.55", "S 0.00 1.74 1.55", "S 0.00 1.74 -1.55", "S 1.50 -0.87 1.55", "S 1.50 -0.87 -1.55", "S -1.50 -0.87 1.55", "W 1.54 2.67 0.00", "W -1.54 2.67 0.00", "W 1.54 -2.67 0.00", "W 3.09 0.00 0.00", "W -3.09 0.00 0.00", "W -1.54 -2.67 0.00"]}], "run_times": ["r²SCAN+rVV10 single point in our DFT code (48 atoms): 15 s on 4 vCPUs (AMD EPYC).", "r²SCAN+rVV10 rough relaxations of the search, up to eight in turn, in our DFT code, 16 runs (48 atoms): 59 to 1,779 s each on 4 vCPUs (AMD EPYC, Intel Xeon).", "relaxations with a learned potential, and not DFT (48 atoms): 9 s on one shared H100.", "relaxations with the learned potential PET-MAD, and not DFT (48 atoms): 105 s on 16 vCPUs (AMD EPYC).", "r²SCAN+rVV10 single point in our DFT code, 4 runs (108 atoms): 39 to 138 s each on 16 vCPUs (Intel Xeon).", "r²SCAN+rVV10 relaxation in our DFT code, 6 runs (108 atoms): 42 to 267 s each on 16 vCPUs (AMD EPYC, Intel Xeon).", "HSE06 single point in our DFT code (108 atoms): 9 s on one H200.", "HSE06 relaxation in our DFT code, 4 runs (108 atoms): 16 to 37 s each on one H100.", "HSE06 search for a lower electronic state in our DFT code, 3 runs (108 atoms): 35 to 56 s each on one H100.", "screened hybrid single point in our DFT code (108 atoms): 482 s on 16 vCPUs (AMD EPYC).", "screened hybrid single point with a search for a lower electronic state in our DFT code, 3 runs (108 atoms): 37 to 77 s each on one H100.", "rev-vdW-DF2 single point in our DFT code (108 atoms): 51 s on 16 vCPUs (AMD EPYC 9755).", "rev-vdW-DF2 relaxation with a search for a lower electronic state in our DFT code, 3 runs (108 atoms): 72 to 449 s each on 16 vCPUs (Intel Xeon).", "r²SCAN+rVV10 search for a lower electronic state in our DFT code, 2 runs (108 atoms): 741 to 1,668 s each on 16 vCPUs (Intel Xeon).", "r²SCAN+rVV10 spin–orbit single point in our DFT code (108 atoms): 10 s on one H100.", "r²SCAN+rVV10 spin–orbit single point with a search for a lower electronic state in our DFT code, 2 runs (108 atoms): 27 to 35 s each on one H100."]}